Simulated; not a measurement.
{"formula": "TaSe2", "space_group": "P6_3/mmc", "property": "a calculation that gave no result", "of": {"calculation": "the phonons' Boltzmann equation", "settings": {"functional": "r2SCAN", "temperature": 300, "grain": 100}}, "method": {"name": "the phonons' Boltzmann equation, for the crystal as relaxed in r²SCAN+rVV10", "program": "dft"}, "caution": "The crystal's structure or ground state is in some doubt; see the notes after the results.", "structure": {"cell": {"a": 3.456, "c": 12.91}, "sites": [["Ta", "2b", 0, 0, 0.25], ["Se", "4f", "1/3", "2/3", 0.1211]], "relaxed_in": "r²SCAN+rVV10", "starting_structure": "a measured one from the Crystallography Open Database"}, "ground_state": {"method": "r²SCAN+rVV10", "program": "dft", "energy_above_hull_meV_per_atom": 0, "magnetic_order": "ferromagnetic", "kind_of_order_is_decided_in_this_method": false}, "notes_on_the_results": {"notes": ["The conductivity isn't settled, since in 1 of the first 2 pairs of displaced supercells the electrons settled with other magnetic moments than the crystal's at rest. The supercells have other k-points and another smearing than the ground state, which can change a metal's moments too.", "The remaining notes are on the crystal's structure and ground state.", "The magnetic order is undecided, since the lowest states are too close to rank with confidence. DFT often gives a metal weak moments that the real one lacks, so this one's may not be real.", "The ground state leaves out spin–orbit coupling, which is strong on Ta, and can change or remove the moments, and with them the order and any gap."]}, "run_times": {"this_calculation": ["Drawing of randomly displaced supercells: 1 s on 4 vCPUs (AMD EPYC).", "r²SCAN+rVV10 single point, 4 runs (spin-polarised): from 20 s (18 atoms, 32 k-points) to 54 s (30 atoms, 24 k-points) on 16 vCPUs, summing to 2.4 min.", "Together these used 38 vCPU-minutes."]}}